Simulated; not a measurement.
{"formula": "W4Cr9", "space_group": "R-3m", "property": "plasma frequency and Fermi velocity", "method": {"name": "r²SCAN", "program": "The DFT code and BoltzTraP2 26.3.1", "known_error": "In our tests on 28 metals, its plasma frequencies missed the measured ones by 13% in the median and were mostly too high, most of all in the magnets Fe and FeSn, at 1.7 and 2.6 times the measured."}, "notes": ["BoltzTraP2 interpolated the bands from 1008 irreducible k-points. The sums over the Fermi surface are at 300 K, without spin–orbit coupling. The plasma frequency is Drude's, unscreened. All electrons are taken to have one mean free path λ, which isn't calculated. Correlations that make electrons heavier are left out.", "These are the figures of the magnetic order that is given, and can change much with that order.", "The remaining notes are on the crystal's structure and ground state.", "r²SCAN puts the magnetic metals Cr, Fe and Co too low in energy beside many of their compounds, so one that has been made can seem unstable, most of all where that element is among its competing phases.", "r²SCAN can give a metal moments that are too large, or that the real one lacks, and can choose the wrong order."], "values": {"plasma_frequency_eV": 2.34, "rms_fermi_velocity_1e5_m_per_s": 2.09, "resistivity_times_mean_free_path_1e-16_ohm_m2": 21.3, "lowest_plasma_frequency_eV": 1.9, "highest_plasma_frequency_eV": 2.53, "resistivity_times_mean_free_path_along_best_axis_1e-16_ohm_m2": 19.2, "resistivity_times_mean_free_path_along_worst_axis_1e-16_ohm_m2": 27.5}, "structure": {"cell": {"a": 4.733, "c": 26.164}, "sites": [["W", "6c", 0, 0, 0.1671], ["W", "6c", 0, 0, 0.3494], ["Cr", "3a", 0, 0, 0], ["Cr", "6c", 0, 0, 0.4558], ["Cr", "18h", 0.1655, 0.8345, 0.7433]], "relaxed_in": "r²SCAN", "starting_structure": "a calculated one from the Open Quantum Materials Database"}, "ground_state": {"method": "r²SCAN", "program": "dft", "energy_above_hull_meV_per_atom": 255, "magnetic_order": "antiferromagnetic"}, "notes_on_the_results": {"notes": ["The plasma frequency is 2.53 eV in the ab plane and 1.90 along c, with a root mean square of 2.34. On their own k-mesh, these sums have 0.62 states per eV and atom at the Fermi level.", "The resistivity times λ is 19.2 × 10⁻¹⁶ Ω m² in the ab plane and 27.5 along c, with a harmonic mean of 21.3."]}, "run_times": {"this_property": ["r²SCAN single point with band energies, 8 runs (13 atoms, 578 k-points, spin-polarised): from 28 s (bands at 58 k-points) to 90 s (bands at 320 k-points) on 16 vCPUs (AMD EPYC), summing to 8.3 min.", "BoltzTraP2, band interpolation and Boltzmann transport, 4 runs (13 atoms, 18 bands): from 6 s (58 irreducible k-points) to 15 s (1,008 irreducible k-points) on 4 vCPUs (AMD EPYC), summing to 36 s.", "Together these used 2.3 vCPU-hours."]}}